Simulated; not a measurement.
{"fragment": "H2O", "formula": "H2O", "covered_by": "acac*, 3 in the cell, or 1.6 a nm²", "abbreviations": {"acac": "acetylacetonate, C5H7O2"}, "face": "Ir(211)", "about": "Part of a network of reactions for the thermal atomic layer deposition of Ir on itself. The slab was cut from the crystal at rev-vdW-DF2's lattice (a = 3.859 Å), and is 8.5 Å thick, with its lowest 50% of atoms held. It has (111) terraces three atoms wide, between (100) steps. In rev-vdW-DF2's tests of this slab with Cl, CO and an adatom, a finer k-mesh than the energies' moved an energy of adsorption by up to 0.008 eV (0.4%), a wider cell (where the site was the same) by 0.009 eV (0.5%), and more held layers by 0.02 eV (1.2%), where the percentages are of those energies' mean size.", "method": "Plane-wave PAW DFT in our DFT code. rev-vdW-DF2 made the structures and vibrations, from starts that learned potentials proposed, and r²SCAN+rVV10, optB88-vdW and RPBE are single points on those structures. optB88-vdW is close kin to rev-vdW-DF2, so their agreement shows little. RPBE has no dispersion, so it binds large fragments too weakly, to the slab and to each other. A star marks what is adsorbed. Energies are electronic, with no zero-point energy unless they say so. PET-MAD ran with D3 dispersion. The slab is Ir120, with its lowest 60 atoms held, in a cell of 1.82 nm² by 27.5 Å, with a dipole correction. Its k-mesh is 2×2 shifted for structures and 2×2 shifted for energies, which are extrapolated from a Gaussian smearing of 0.2 eV. Each energy had a search for lower electronic states. rev-vdW-DF2's also tested for a magnet, and the other methods have spin only where it found one. In a bond or a structure the slab's atoms are marked (s) and the layer's (l), and z is from the slab's highest atom under the layer alone. Atoms count as bonded within 1.22 times the sum of their covalent radii plus 0.1 Å, and hollows of different stacking aren't told apart. Wavenumbers are with the slab held still, so by the reduced mass the stretch of a bond to one of its atoms is too low, by up to about half where that atom is much the lighter. The layer is held still too, so the stretch of a heavy atom's bond to one of its light atoms can be several times too low. The layer's copies are spectators, and whatever the equation names is added to them. Every structure has that same count, which stay whole on the slab but are arranged anew, and its energy is taken against the layer alone, as its own search arranged it, which needn't be the lowest way. What is added can squeeze the spectators into the rest of a small cell, which can cost more than on a wide face at this coverage. Only a metal atom that is added, bare or in a complex, may bond to spectators, and not if one of its ligands is their like. Any other bond to one counts as another species, and so as another step. Whether such a layer would form, or last at a process's temperature, isn't tested here.", "the_layer_alone_in_rev-vdW-DF2": {"copies_by_their_bonds": {"C to 1 Ir (×2); O to 1 Ir (×2)": 2, "C to 1 Ir (×3); O to 1 Ir (×2)": 1}}, "known_errors": ["Against 9 binding energies of H, O and small molecules on Ru, Rh and Ir, derived from measurements, the mean absolute error was 0.33 eV (29% of the mean size) in rev-vdW-DF2, 0.49 (43%) in r²SCAN+rVV10, 0.33 (29%) in optB88-vdW and 0.29 (25%) in RPBE. In rev-vdW-DF2, all of them were too strong. RPBE's error is mostly that of NH₃ and two alkanes, which it binds too weakly or not at all. In rev-vdW-DF2, 7 differences between them of over 0.2 eV (0.61 on average) were 25% off, and 100% had the right sign. So rev-vdW-DF2 missed our pass mark (0.2 eV and 25%, with differences under 50% off and 85% right in sign). Trends between faces are barely tested. No measured case had a halogen, a precursor or a large ligand, or was on Mo or a compound.", "That check is of clean faces. Among spectators only two values were checked, water's binding among O on Ru and CO's barrier to burning among O on Rh (with 0.44 of a layer, against the measured 0.5), and the mean absolute error was 0.18 eV (20% of the mean size) in rev-vdW-DF2, 0.33 (37%) in r²SCAN+rVV10, 0.18 (21%) in optB88-vdW and 0.27 (30%) in RPBE. These are too few for a pass.", "A lower arrangement may exist. A fragment that is no step's reactant has seldom had such a start.", "Of 161 random states and tops on covered faces, a search twice as long from another seed found one lower by over 0.1 eV for 29 (18%), by 1.12 eV at most, and only a higher one for 25. It found one for 1 of the 2 that had none.", "In 14 random cases with no spin in the narrower cells, VASP's r²SCAN+rVV10 gave the saddles' heights over their two ends within 0.008 eV of this program's on average (1.0% of their mean size), and 0.04 eV at worst."], "search": "The learned potential PET-MAD relaxed 66 starts, and then 48 changes to the lowest. Another learned potential relaxed the lowest again. DFT relaxed 4 of the proposed structures.", "reaction": "H2O(g) → H2O*", "its_energy_eV": {"covered": {"rev-vdW-DF2": -0.82, "r²SCAN+rVV10": -1.0, "optB88-vdW": -0.83, "RPBE": -0.33, "range": "0.67 eV, 90% of their mean size (0.18 eV without RPBE)", "signs": "agree"}, "clean": {"rev-vdW-DF2": -0.72, "r²SCAN+rVV10": -0.9, "optB88-vdW": -0.71, "RPBE": -0.29}}, "rise_from_the_clean_face_eV": {"rev-vdW-DF2": -0.1, "r²SCAN+rVV10": -0.1, "optB88-vdW": -0.13, "RPBE": -0.04, "range": "0.09 eV, of values near zero (0.03 eV without RPBE)", "signs": "agree"}, "in_rev-vdW-DF2": {"bonded": "O to 1 Ir", "bonded_on_the_clean_face": "O to 1 Ir", "bonds_to_the_slab_Å": {"O1–Ir(s)": [2.28]}, "own_bonds_Å": {"O1–H2": 0.99, "O1–H3": 0.99}, "bader_charge_e": 0.1, "bader_charges_e": {"O1": -1.09, "H2": 0.6, "H3": 0.6}, "work_function_eV": {"the_layer_alone": 3.97, "with_it": 3.85}, "wavenumbers_cm-1": "121 150 254 315 710 774 1581 3410 3466", "to_the_nearest_spectators_Å": ["H2–O(l) 1.97", "H3–O(l) 2.12", "H3–O(l) 5.70"], "structure_Å": "O1 0.00 0.00 1.89; H2 -0.38 0.89 2.08; H3 0.92 0.21 1.60; Ir(s) -1.01 -0.70 -0.03; O(l) -1.15 2.69 1.82; O(l) 2.58 1.52 1.39; O(l) 6.00 -2.34 2.03"}, "notes": ["Some of the clean face's values are from a cell of another width."], "run_times": ["a search for a fragment's layers with the learned potential PET-MAD (260 atoms): 10,130 s on 16 vCPUs (AMD EPYC).", "anneals by molecular dynamics, and relaxations with a learned potential, and not DFT (162 atoms): 131 s on one shared H100.", "relaxations with a learned potential, and not DFT, 2 runs (162 to 165 atoms): 2 s each on one shared H100.", "rev-vdW-DF2 relaxation of a slab in our DFT code, 9 runs (162 to 165 atoms): 576 to 2,882 s each on 16 vCPUs (AMD EPYC, Intel Xeon).", "rev-vdW-DF2 single point on a slab in our DFT code, with a search for lower electronic states, 6 runs (162 to 165 atoms): 91 to 1,890 s each on 16 vCPUs (AMD EPYC, Intel Xeon).", "a search for a fragment's poses with the learned potential PET-MAD (123 atoms): 286 s on 16 vCPUs (AMD EPYC).", "a search for a fragment's poses among spectators with the learned potential PET-MAD (165 atoms): 1,206 s on 16 vCPUs (AMD EPYC).", "r²SCAN+rVV10 single point on a slab in our DFT code, with a search for lower electronic states, 3 runs (162 to 165 atoms): 324 to 473 s each on 16 vCPUs (AMD EPYC, Intel Xeon).", "optB88-vdW single point on a slab in our DFT code, with a search for lower electronic states, 3 runs (162 to 165 atoms): 108 to 160 s each on 16 vCPUs (AMD EPYC).", "RPBE single point on a slab in our DFT code, with a search for lower electronic states, 3 runs (162 to 165 atoms): 88 to 132 s each on 16 vCPUs (AMD EPYC).", "rev-vdW-DF2 force constants of an adsorbate by finite differences in our DFT code (165 atoms): 1,099 s on 16 vCPUs (AMD EPYC)."]}